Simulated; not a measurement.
{"formula": "Zn2SiO5", "space_group": "Imm2", "property": "relaxed structure and formation energy", "method": {"name": "r²SCAN", "program": "dft", "known_error": "On oxides and halides in our tests, it missed measured formation enthalpies by 0.07 eV per atom and volumes by 1% on average. Its competing phases and elements may have used any of our builds. Put on one zero, their energies agreed within 0.13 meV per atom in nine of ten, but about one magnetic run in fifty ended in another state."}, "notes": ["A learned potential took the relaxation's first steps, and DFT finished it. No distortion of lower symmetry was looked for, except any that an order of spins or orbitals brings, so the crystal may be unstable against one.", "The hull is built from a list of measured and predicted phases of these elements, in the same method. Most of those were relaxed by a learned potential and then loosely by DFT, which in a few left the potential's cell as it was.", "A label such as O1 counts that element's sites, in the structure's order.", "The formation energy is relative to hcp Zn, diamond Si and O₂ molecules.", "The relaxed crystal is itself among the listed phases, one from the Materials Project.", "The gap in r²SCAN is typically 20 to 30% too narrow, by our tests."], "structure": {"cell": {"a": 7.685, "b": 11.145, "c": 5.067}, "sites": [["Zn", "8e", 0.2239, 0.1546, 0], ["Si", "4d", 0, 0.1375, 0.4896], ["O", "2a", 0, 0, 0.379], ["O", "2b", 0, 0.5, 0.3185], ["O", "4c", 0.3478, 0, 0.9862], ["O", "4d", 0, 0.1441, 0.8091], ["O", "8e", 0.1731, 0.1994, 0.3671]], "relaxed_in": "r²SCAN", "before_relaxation": {"source": "a calculated one from the Alexandria database", "space_group": "Imm2", "cell": {"a": 7.802, "b": 11.294, "c": 5.156}, "sites": [["Zn", "8e", 0.2234, 0.1555, 0], ["Si", "4d", 0, 0.1374, 0.4902], ["O", "2a", 0, 0, 0.3843], ["O", "2b", 0, 0.5, 0.3207], ["O", "4c", 0.3471, 0, 0.9867], ["O", "4d", 0, 0.1458, 0.8073], ["O", "8e", 0.1723, 0.1986, 0.367]]}}, "values": {"formation_energy_eV_per_atom": -1.867, "energy_above_hull_meV_per_atom": 116, "cohesive_energy_eV_per_atom": 4.59, "band_gap_eV": 2.91, "gap_is_direct": false, "least_direct_gap_eV": 2.94, "density_g_per_cm3": 3.66, "volume_Å3_per_atom": 13.56, "magnetic_order": "none", "dimensions_of_bonding": 3, "is_polar": true, "nearest_neighbours_Å": {"O–O": 1.45, "Si–O": 1.62, "Zn–O": 1.93}, "neighbours": {"Zn": "4 O at 1.93 to 1.98 Å [ZnO₄ tetrahedron, angles 101 to 122°]", "Si": "4 O (3 at 1.62 and 1 at 1.63 Å) [SiO₄ tetrahedron, angles 106 to 113°]", "O1": "2 Si at 1.63 Å (140° apart)", "O2": "2 O at 1.45 Å (108° apart)", "O3": "1 O at 1.45 Å and 2 Zn at 1.97 Å", "O4 and O5": "1 Si at 1.62 Å and 2 Zn at 1.93 to 1.98 Å"}, "shortest_distances_of_other_pairs_Å": {"Zn–Si": 3.03, "Si–Si": 3.06, "Zn–Zn": 3.33}, "lowest_mixture_of_other_formulas": [{"formula": "Zn2SiO4", "space_group": "R-3", "share_of_atoms": 0.875, "formation_energy_eV_per_atom": -2.263, "structure_is_from": "the Materials Project"}, {"formula": "O2", "space_group": "C2/m", "share_of_atoms": 0.125, "formation_energy_eV_per_atom": -0.028, "structure_is_from": "the Materials Project"}], "energy_above_that_mixture_meV_per_atom": 116}, "notes_on_the_results": {"notes": ["Through its 4 O, Zn shares corners with 4 Zn (Zn–O–Zn 118 to 122°) and 3 Si. Through its 4 O, Si shares corners with 6 Zn and 1 Si (Si–O–Si 140°).", "No moments survive from a start with parallel spins.", "The band gap is indirect, from a point near k = (0.34, 0, 0) to Γ. At their nearest, the two edges' k-points lie 0.28 Å⁻¹ apart. The least direct gap lies at Γ. Here k is in the reciprocal axes of the conventional cell."]}, "run_times": {"relaxation_and_ground_state": ["The learned potential PET-MAD, first guess at the structure, which DFT may not use (16 atoms): 14 s on 4 vCPUs (Intel Xeon).", "r²SCAN single point, 2 runs (16 atoms): 14 s (45 k-points, spin-polarised) and 18 s (192 k-points) on 4 vCPUs (AMD EPYC).", "r²SCAN relaxation (16 atoms, 45 k-points, 6 steps): 18 s on 4 vCPUs (AMD EPYC).", "r²SCAN single point with band energies, 3 runs (16 atoms, 45 k-points): from 12 s (bands at 12 k-points) to 28 s (bands at 54 k-points) on 4 vCPUs (AMD EPYC), summing to 54 s.", "Together these used 7.9 vCPU-minutes."]}}